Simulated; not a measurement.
{"material": "amorphous B₁O₁.₀₉N₀.₂₇ on Ge", "family": "amorphous insulators on silicon, germanium and other cubic channels", "design": {"channel": "Ge", "host": "B", "guest": null, "share": 0.2, "nitrogen": 0.2}, "what": "one periodic stack of amorphous B₁O₁.₀₉N₀.₂₇ and Ge(001), with two interfaces", "formula": "B70Ge88N22O88", "method": "A stack is periodic, with two abrupt interfaces on Ge(001), and has no native oxide, interlayer, hydrogen or fixed charge. The insulator has just enough extra anions to take the electrons of the faces' cut bonds. The insulator was melted and quenched between the faces by the learned potential PET-MAD, with every mass set to 25 u, under restraints that keep the channel whole, its back bonds free of anions, the anions apart and the film unpolarised. Then r²SCAN relaxed it for up to about eight steps at one k-point, with the channel's inner planes held, and lined up the two sides by the potentials at their atoms. The insulator's edges are medians over 6 cells of the glass alone, which PET-MAD quenched and r²SCAN relaxed. They are from PBE0 with 1/ε∞ of exact exchange, in one snapshot of PET-MAD's zero-point and 300 K vibrations. The channel's edges are HSE06's at r²SCAN's lattice, with the valence edge raised as spin–orbit coupling raises r²SCAN's. The code is our DFT code, but for the channel's lattice and spin–orbit shift and the glass's ε∞, which are VASP's.", "check_against_measurements": {"summary": "This method failed its check, against internal photoemission from one group on 12 channels and photoemission from seven groups on silicon. Between channels, a change in the insulator's conduction edge over the channel's valence edge was 0.68 eV off (root mean square), where 0.5 was allowed and predicting no change gives 0.70. A change of insulator was 0.69 eV off for electrons, against 0.64, and 0.87 for holes, against 0.92. Without silica, both were about twice as far off as predicting no change. Against internal photoemission, the conduction edges of insulators other than silica lay 0.5 eV too low on silicon, on average, and 0.5 eV too high on germanium. Barriers for holes were 0.7 eV too high on average, and Al₂O₃'s and HfO₂'s on silicon 0.9 to 2.3 eV too high. Nine of the alloy channels weren't compared, SiGe among them. The channel's gap, which the barrier for electrons subtracts, is unchecked, as are the density, the permittivity and the bonds.", "properties": {}}, "caveats": ["The potential feels no long-range field, and it sets where the ions near the interface end up, and so the interface's dipole. Melting eight pairs again in r²SCAN moved their mean barriers by up to 0.7 eV, and the standard errors leave that out.", "A stack has a gap if r²SCAN gives it over 0.3 eV at its one k-point. The others are averaged in, and the mean is unsound if they are the majority.", "By our own rule, a cell is partly crystallised if its cations' strongest Bragg peak is over half a perfect crystal's. Glassy ones have 0.15 to 0.4 of it, and some lie between.", "The hybrid's gaps of these glasses can miss those of real films by about 2 eV either way. Silica's is 9.9 eV against a measured 8.9 (Afanas'ev and Stesmans, 2000)."], "this_stack": {"electron_barrier_ev": null, "hole_barrier_ev": null, "r2scan_gap_at_one_k_point_ev": 0.128}, "mean_of_all_stacks": {"electron_barrier_ev": null, "hole_barrier_ev": null, "percent_with_a_gap": 10.0}, "partly_crystallised": false, "strongest_bragg_peak_of_the_cations": 0.146, "mean_atom_of_the_channel_faces": {"bonds_to_insulator_anions": 1.875, "bonds_to_insulator_cations": 0.0, "bonds_along_the_face": 0.125, "share_with_under_four_bonds": 0.062}, "largest_force_left_ev_angstrom": 0.319, "quench_ps": 13.8, "structure_from_learned_potential": {"lattice_angstrom": [[11.361, 0.0, 0.0], [0.0, 11.361, 0.0], [0.0, 0.0, 34.103]], "sites_fractional": [["Ge", 0.9889, 0.0231, 0.4083], ["Ge", 0.3029, 0.2874, 0.4137], ["Ge", 0.9887, 0.4679, 0.4134], ["Ge", 0.2569, 0.7468, 0.4053], ["Ge", 0.5194, 0.0234, 0.4209], ["Ge", 0.7425, 0.2059, 0.4299], ["Ge", 0.4461, 0.4575, 0.4142], ["Ge", 0.7983, 0.7955, 0.4195], ["Ge", 0.1426, 0.3785, 0.3731], ["Ge", 0.3822, 0.1242, 0.3753], ["Ge", 0.1169, 0.8807, 0.3737], ["Ge", 0.3844, 0.6171, 0.3683], ["Ge", 0.6276, 0.3665, 0.3804], ["Ge", 0.8608, 0.1458, 0.3696], ["Ge", 0.6347, 0.8821, 0.3782], ["Ge", 0.8738, 0.6247, 0.3781], ["Ge", 0.0063, 0.2577, 0.3323], ["Ge", 0.2509, 0.0017, 0.3343], ["Ge", 0.9975, 0.7466, 0.3339], ["Ge", 0.2527, 0.503, 0.3294], ["Ge", 0.505, 0.2527, 0.3338], ["Ge", 0.7491, 0.0018, 0.3323], ["Ge", 0.5105, 0.7559, 0.3339], ["Ge", 0.7427, 0.5001, 0.3361], ["Ge", 0.125, 0.125, 0.2915], ["Ge", 0.375, 0.375, 0.2915], ["Ge", 0.125, 0.625, 0.2915], ["Ge", 0.375, 0.875, 0.2915], ["Ge", 0.625, 0.125, 0.2915], ["Ge", 0.875, 0.375, 0.2915], ["Ge", 0.625, 0.625, 0.2915], ["Ge", 0.875, 0.875, 0.2915], ["Ge", 0.0, 0.0, 0.2498], ["Ge", 0.25, 0.25, 0.2498], ["Ge", 0.0, 0.5, 0.2498], ["Ge", 0.25, 0.75, 0.2498], ["Ge", 0.5, 0.0, 0.2498], ["Ge", 0.75, 0.25, 0.2498], ["Ge", 0.5, 0.5, 0.2498], ["Ge", 0.75, 0.75, 0.2498], ["Ge", 0.125, 0.375, 0.2082], ["Ge", 0.375, 0.125, 0.2082], ["Ge", 0.125, 0.875, 0.2082], ["Ge", 0.375, 0.625, 0.2082], ["Ge", 0.625, 0.375, 0.2082], ["Ge", 0.875, 0.125, 0.2082], ["Ge", 0.625, 0.875, 0.2082], ["Ge", 0.875, 0.625, 0.2082], ["Ge", 0.0, 0.25, 0.1666], ["Ge", 0.25, 0.0, 0.1666], ["Ge", 0.0, 0.75, 0.1666], ["Ge", 0.25, 0.5, 0.1666], ["Ge", 0.5, 0.25, 0.1666], ["Ge", 0.75, 0.0, 0.1666], ["Ge", 0.5, 0.75, 0.1666], ["Ge", 0.75, 0.5, 0.1666], ["Ge", 0.125, 0.125, 0.1249], ["Ge", 0.375, 0.375, 0.1249], ["Ge", 0.125, 0.625, 0.1249], ["Ge", 0.375, 0.875, 0.1249], ["Ge", 0.625, 0.125, 0.1249], ["Ge", 0.875, 0.375, 0.1249], ["Ge", 0.625, 0.625, 0.1249], ["Ge", 0.875, 0.875, 0.1249], ["Ge", 0.9968, 0.0044, 0.0846], ["Ge", 0.2525, 0.2479, 0.0843], ["Ge", 0.0027, 0.4975, 0.0832], ["Ge", 0.2545, 0.743, 0.0823], ["Ge", 0.5065, 0.9982, 0.0808], ["Ge", 0.7484, 0.2481, 0.0808], ["Ge", 0.5002, 0.5003, 0.0829], ["Ge", 0.7505, 0.7501, 0.0814], ["Ge", 0.1384, 0.3793, 0.0434], ["Ge", 0.3819, 0.1313, 0.042], ["Ge", 0.1259, 0.8789, 0.0472], ["Ge", 0.3804, 0.619, 0.0378], ["Ge", 0.6158, 0.3707, 0.0399], ["Ge", 0.8733, 0.1174, 0.0392], ["Ge", 0.6262, 0.8701, 0.0352], ["Ge", 0.8748, 0.6167, 0.0421], ["Ge", 0.0144, 0.2492, 0.0058], ["Ge", 0.2684, 0.9835, 0.0069], ["Ge", 0.0053, 0.7514, 0.0079], ["Ge", 0.2857, 0.4616, 0.9957], ["Ge", 0.4919, 0.2532, 0.9943], ["Ge", 0.7893, 0.9589, 0.9922], ["Ge", 0.5079, 0.735, 0.9927], ["Ge", 0.7222, 0.5194, 0.0013], ["B", 0.1138, 0.5849, 0.9627], ["B", 0.134, 0.6436, 0.7333], ["O", 0.2126, 0.1879, 0.6624], ["O", 0.586, 0.4085, 0.4879], ["O", 0.1361, 0.5196, 0.7323], ["N", 0.8871, 0.9243, 0.4364], ["N", 0.4252, 0.5282, 0.4642], ["N", 0.4917, 0.1131, 0.6778], ["O", 0.9327, 0.3303, 0.9704], ["O", 0.6229, 0.6139, 0.5845], ["B", 0.8821, 0.9393, 0.5918], ["O", 0.9145, 0.3302, 0.8479], ["O", 0.9826, 0.8114, 0.842], ["B", 0.5116, 0.827, 0.6365], ["B", 0.3494, 0.3678, 0.6258], ["B", 0.3569, 0.6902, 0.612], ["O", 0.1529, 0.3729, 0.8458], ["O", 0.516, 0.5647, 0.5279], ["B", 0.1836, 0.9561, 0.5241], ["B", 0.4301, 0.255, 0.8065], ["O", 0.335, 0.8828, 0.9097], ["B", 0.0721, 0.4403, 0.4869], ["B", 0.134, 0.2603, 0.8332], ["B", 0.4157, 0.8477, 0.4574], ["O", 0.6887, 0.4154, 0.7715], ["B", 0.707, 0.6422, 0.6118], ["B", 0.3451, 0.9681, 0.5376], ["O", 0.3474, 0.2042, 0.7837], ["B", 0.0342, 0.2516, 0.4464], ["B", 0.5745, 0.4158, 0.7843], ["O", 0.733, 0.5367, 0.4617], ["O", 0.9667, 0.906, 0.6937], ["O", 0.233, 0.8321, 0.8032], ["B", 0.6481, 0.7281, 0.8477], ["B", 0.151, 0.1963, 0.6959], ["B", 0.7581, 0.3169, 0.7653], ["N", 0.3643, 0.8915, 0.9826], ["O", 0.3533, 0.8611, 0.423], ["B", 0.7962, 0.3408, 0.6933], ["N", 0.2278, 0.6601, 0.7624], ["O", 0.0849, 0.585, 0.6525], ["O", 0.2452, 0.4544, 0.7911], ["B", 0.2757, 0.7496, 0.5457], ["B", 0.5097, 0.0046, 0.6753], ["B", 0.2613, 0.9627, 0.8889], ["O", 0.9737, 0.1362, 0.924], ["O", 0.2972, 0.242, 0.4644], ["B", 0.2811, 0.727, 0.7936], ["B", 0.2325, 0.8994, 0.8369], ["O", 0.0643, 0.0477, 0.7671], ["N", 0.0593, 0.7172, 0.7095], ["N", 0.2727, 0.8641, 0.5288], ["B", 0.8617, 0.2395, 0.8297], ["B", 0.3186, 0.2131, 0.7444], ["B", 0.673, 0.2251, 0.905], ["B", 0.7277, 0.4092, 0.9257], ["O", 0.5025, 0.5131, 0.787], ["B", 0.3825, 0.85, 0.9434], ["O", 0.5961, 0.1531, 0.4344], ["O", 0.1154, 0.5554, 0.5849], ["O", 0.9716, 0.4158, 0.9078], ["O", 0.2173, 0.5294, 0.9545], ["B", 0.348, 0.6214, 0.8535], ["B", 0.87, 0.7914, 0.8431], ["O", 0.1112, 0.1567, 0.9772], ["O", 0.0125, 0.5156, 0.4621], ["O", 0.7088, 0.4185, 0.6845], ["N", 0.7655, 0.9253, 0.5747], ["B", 0.9822, 0.2748, 0.5897], ["B", 0.4399, 0.2255, 0.6819], ["O", 0.111, 0.4803, 0.5217], ["O", 0.655, 0.3153, 0.9326], ["B", 0.8581, 0.0984, 0.9236], ["N", 0.3673, 0.3426, 0.9718], ["O", 0.3161, 0.9771, 0.8487], ["O", 0.8906, 0.1204, 0.834], ["B", 0.8868, 0.3874, 0.8816], ["N", 0.4852, 0.9478, 0.4677], ["B", 0.9684, 0.9775, 0.767], ["O", 0.3577, 0.7313, 0.5747], ["N", 0.0406, 0.2608, 0.6249], ["B", 0.2144, 0.5335, 0.7638], ["O", 0.0016, 0.7706, 0.6426], ["B", 0.6934, 0.4233, 0.4709], ["O", 0.1122, 0.7001, 0.9738], ["B", 0.7297, 0.6391, 0.483], ["O", 0.232, 0.2776, 0.9158], ["O", 0.7762, 0.1672, 0.9059], ["B", 0.9799, 0.2646, 0.6618], ["B", 0.1585, 0.5842, 0.6206], ["N", 0.7615, 0.7698, 0.8428], ["B", 0.5085, 0.5006, 0.4943], ["O", 0.7707, 0.415, 0.8877], ["O", 0.594, 0.7384, 0.884], ["O", 0.0568, 0.1326, 0.4407], ["O", 0.759, 0.3325, 0.4592], ["B", 0.1769, 0.2437, 0.6258], ["B", 0.479, 0.2337, 0.8783], ["O", 0.986, 0.8596, 0.7593], ["O", 0.9326, 0.2804, 0.5578], ["O", 0.2033, 0.6629, 0.532], ["O", 0.8564, 0.0218, 0.7721], ["B", 0.0486, 0.0855, 0.9516], ["B", 0.2174, 0.4603, 0.8308], ["O", 0.4245, 0.7396, 0.4755], ["O", 0.3947, 0.2591, 0.7176], ["O", 0.2524, 0.5468, 0.8559], ["B", 0.6981, 0.4572, 0.6468], ["O", 0.7509, 0.5618, 0.6371], ["O", 0.5962, 0.6711, 0.8166], ["B", 0.956, 0.8754, 0.6555], ["O", 0.0745, 0.9505, 0.5082], ["B", 0.0061, 0.8276, 0.7218], ["B", 0.6901, 0.8518, 0.5986], ["B", 0.5129, 0.3775, 0.6241], ["B", 0.0473, 0.6881, 0.6683], ["N", 0.1006, 0.32, 0.4746], ["O", 0.5224, 0.8901, 0.6713], ["N", 0.2013, 0.1774, 0.7346], ["B", 0.6173, 0.6035, 0.5452], ["O", 0.6293, 0.3995, 0.6204], ["N", 0.3796, 0.6736, 0.816], ["N", 0.2541, 0.0552, 0.5363], ["O", 0.8976, 0.8315, 0.9786], ["N", 0.7886, 0.232, 0.7949], ["B", 0.5367, 0.9632, 0.507], ["O", 0.2142, 0.1702, 0.593], ["B", 0.1454, 0.5665, 0.5465], ["N", 0.8605, 0.9588, 0.5104], ["N", 0.8315, 0.9868, 0.9413], ["B", 0.3626, 0.6402, 0.464], ["O", 0.894, 0.9469, 0.6314], ["O", 0.0331, 0.228, 0.6955], ["B", 0.7552, 0.9495, 0.5333], ["O", 0.4263, 0.4335, 0.6014], ["O", 0.6243, 0.6297, 0.9869], ["O", 0.4368, 0.2458, 0.9153], ["N", 0.1545, 0.8948, 0.8706], ["O", 0.5956, 0.2024, 0.8756], ["B", 0.494, 0.6211, 0.8054], ["O", 0.4103, 0.2513, 0.8464], ["O", 0.412, 0.6322, 0.8872], ["O", 0.7469, 0.7448, 0.4656], ["O", 0.7653, 0.4881, 0.952], ["B", 0.2083, 0.1744, 0.8945], ["O", 0.1018, 0.2364, 0.7955], ["O", 0.464, 0.9789, 0.5384], ["B", 0.8483, 0.9976, 0.4699], ["B", 0.0406, 0.8532, 0.8768], ["O", 0.9691, 0.8428, 0.9091], ["O", 0.9804, 0.9474, 0.5691], ["O", 0.7119, 0.6384, 0.5229], ["B", 0.3381, 0.2915, 0.9334], ["O", 0.8668, 0.3077, 0.6627], ["O", 0.8095, 0.2967, 0.7298], ["O", 0.5729, 0.8685, 0.6045], ["O", 0.2524, 0.6506, 0.4474], ["O", 0.2279, 0.2659, 0.5301], ["O", 0.2419, 0.0709, 0.9106], ["O", 0.8117, 0.1092, 0.4646], ["O", 0.0456, 0.9689, 0.9586], ["N", 0.4395, 0.3094, 0.6499], ["O", 0.7432, 0.7557, 0.6161], ["B", 0.2111, 0.272, 0.4907], ["B", 0.4946, 0.7076, 0.903], ["B", 0.1201, 0.1539, 0.7671], ["O", 0.2708, 0.6238, 0.628], ["B", 0.9432, 0.9059, 0.943], ["B", 0.8395, 0.1134, 0.7967], ["O", 0.654, 0.9596, 0.5117], ["O", 0.1507, 0.1724, 0.8594], ["O", 0.4423, 0.7311, 0.6375], ["O", 0.9544, 0.3102, 0.4222], ["B", 0.2316, 0.1699, 0.5546], ["N", 0.4706, 0.7577, 0.9419], ["B", 0.972, 0.9519, 0.5291], ["O", 0.2336, 0.3605, 0.6226], ["O", 0.527, 0.3076, 0.7915], ["O", 0.011, 0.5229, 0.9653], ["B", 0.9704, 0.4223, 0.9476]]}, "structure_after_r2scan": {"lattice_angstrom": [[11.361, 0.0, 0.0], [0.0, 11.361, 0.0], [0.0, 0.0, 34.103]], "sites_fractional": [["Ge", 0.9896, 0.0189, 0.4118], ["Ge", 0.3014, 0.2817, 0.4153], ["Ge", 0.9891, 0.4609, 0.4183], ["Ge", 0.258, 0.746, 0.4069], ["Ge", 0.5256, 0.0206, 0.419], ["Ge", 0.7605, 0.1945, 0.4268], ["Ge", 0.4329, 0.4584, 0.4164], ["Ge", 0.799, 0.8001, 0.4237], ["Ge", 0.1404, 0.3761, 0.3762], ["Ge", 0.3828, 0.1208, 0.3767], ["Ge", 0.1164, 0.8787, 0.3751], ["Ge", 0.3806, 0.6156, 0.3678], ["Ge", 0.6085, 0.3982, 0.3784], ["Ge", 0.8699, 0.136, 0.368], ["Ge", 0.6379, 0.8771, 0.3792], ["Ge", 0.8805, 0.6268, 0.383], ["Ge", 0.008, 0.2594, 0.3326], ["Ge", 0.2511, 0.0012, 0.3345], ["Ge", 0.9974, 0.7457, 0.3343], ["Ge", 0.2485, 0.4982, 0.3299], ["Ge", 0.5043, 0.2501, 0.3349], ["Ge", 0.7481, 0.998, 0.332], ["Ge", 0.5104, 0.7543, 0.334], ["Ge", 0.752, 0.5079, 0.3371], ["Ge", 0.125, 0.125, 0.2915], ["Ge", 0.375, 0.375, 0.2915], ["Ge", 0.125, 0.625, 0.2915], ["Ge", 0.375, 0.875, 0.2915], ["Ge", 0.625, 0.125, 0.2915], ["Ge", 0.875, 0.375, 0.2915], ["Ge", 0.625, 0.625, 0.2915], ["Ge", 0.875, 0.875, 0.2915], ["Ge", 0.0, 0.0, 0.2498], ["Ge", 0.25, 0.25, 0.2498], ["Ge", 0.0, 0.5, 0.2498], ["Ge", 0.25, 0.75, 0.2498], ["Ge", 0.5, 0.0, 0.2498], ["Ge", 0.75, 0.25, 0.2498], ["Ge", 0.5, 0.5, 0.2498], ["Ge", 0.75, 0.75, 0.2498], ["Ge", 0.125, 0.375, 0.2082], ["Ge", 0.375, 0.125, 0.2082], ["Ge", 0.125, 0.875, 0.2082], ["Ge", 0.375, 0.625, 0.2082], ["Ge", 0.625, 0.375, 0.2082], ["Ge", 0.875, 0.125, 0.2082], ["Ge", 0.625, 0.875, 0.2082], ["Ge", 0.875, 0.625, 0.2082], ["Ge", 0.0, 0.25, 0.1666], ["Ge", 0.25, 0.0, 0.1666], ["Ge", 0.0, 0.75, 0.1666], ["Ge", 0.25, 0.5, 0.1666], ["Ge", 0.5, 0.25, 0.1666], ["Ge", 0.75, 0.0, 0.1666], ["Ge", 0.5, 0.75, 0.1666], ["Ge", 0.75, 0.5, 0.1666], ["Ge", 0.125, 0.125, 0.1249], ["Ge", 0.375, 0.375, 0.1249], ["Ge", 0.125, 0.625, 0.1249], ["Ge", 0.375, 0.875, 0.1249], ["Ge", 0.625, 0.125, 0.1249], ["Ge", 0.875, 0.375, 0.1249], ["Ge", 0.625, 0.625, 0.1249], ["Ge", 0.875, 0.875, 0.1249], ["Ge", 0.9936, 0.0066, 0.0852], ["Ge", 0.254, 0.2522, 0.0848], ["Ge", 0.0019, 0.495, 0.0837], ["Ge", 0.2506, 0.7477, 0.0828], ["Ge", 0.5053, 0.9982, 0.0812], ["Ge", 0.7501, 0.2466, 0.0813], ["Ge", 0.4926, 0.5049, 0.0836], ["Ge", 0.7471, 0.7525, 0.0824], ["Ge", 0.1342, 0.3741, 0.0427], ["Ge", 0.3758, 0.1253, 0.0428], ["Ge", 0.1225, 0.8838, 0.0478], ["Ge", 0.3734, 0.6246, 0.0377], ["Ge", 0.6179, 0.3774, 0.0433], ["Ge", 0.8738, 0.1182, 0.0378], ["Ge", 0.6224, 0.871, 0.0352], ["Ge", 0.8729, 0.6188, 0.0444], ["Ge", 0.0252, 0.2347, 0.0029], ["Ge", 0.2435, 0.0046, 0.0057], ["Ge", 0.0008, 0.7534, 0.0108], ["Ge", 0.2752, 0.4672, 0.9969], ["Ge", 0.4771, 0.2722, 0.001], ["Ge", 0.787, 0.9573, 0.9938], ["Ge", 0.5063, 0.7352, 0.994], ["Ge", 0.7176, 0.527, 0.0054], ["B", 0.1006, 0.5812, 0.9627], ["B", 0.1212, 0.6578, 0.7323], ["O", 0.2247, 0.2122, 0.667], ["O", 0.5983, 0.408, 0.4838], ["O", 0.1138, 0.5338, 0.7312], ["N", 0.8769, 0.9367, 0.4404], ["N", 0.4315, 0.5289, 0.4658], ["N", 0.4819, 0.1621, 0.6863], ["O", 0.965, 0.3248, 0.966], ["O", 0.623, 0.6307, 0.584], ["B", 0.8572, 0.9486, 0.5953], ["O", 0.8511, 0.3865, 0.8412], ["O", 0.9562, 0.7545, 0.8466], ["B", 0.4731, 0.8763, 0.6382], ["B", 0.3451, 0.3967, 0.6302], ["B", 0.345, 0.7168, 0.6112], ["O", 0.1506, 0.374, 0.8501], ["O", 0.5244, 0.5524, 0.5292], ["B", 0.1714, 0.9477, 0.5256], ["B", 0.4249, 0.2673, 0.8179], ["O", 0.2608, 0.8575, 0.9234], ["B", 0.0783, 0.431, 0.491], ["B", 0.1295, 0.2643, 0.8354], ["B", 0.4177, 0.8499, 0.457], ["O", 0.639, 0.3903, 0.7561], ["B", 0.6832, 0.6721, 0.616], ["B", 0.3339, 0.9613, 0.5353], ["O", 0.3374, 0.2345, 0.7929], ["B", 0.0361, 0.2455, 0.4504], ["B", 0.5464, 0.4186, 0.7797], ["O", 0.7416, 0.5408, 0.458], ["O", 0.9385, 0.9179, 0.6975], ["O", 0.2233, 0.8307, 0.8062], ["B", 0.6251, 0.657, 0.8616], ["B", 0.1567, 0.2219, 0.6992], ["B", 0.7204, 0.3006, 0.7546], ["N", 0.3562, 0.9219, 0.9842], ["O", 0.3553, 0.8604, 0.4225], ["B", 0.7943, 0.3172, 0.6865], ["N", 0.2173, 0.6683, 0.7607], ["O", 0.0721, 0.608, 0.652], ["O", 0.2077, 0.4645, 0.7918], ["B", 0.2736, 0.7493, 0.5419], ["B", 0.4646, 0.0551, 0.6779], ["B", 0.2129, 0.9313, 0.895], ["O", 0.981, 0.1233, 0.926], ["O", 0.3027, 0.2377, 0.4657], ["B", 0.2705, 0.7274, 0.793], ["B", 0.2089, 0.8857, 0.8413], ["O", 0.0587, 0.0695, 0.7612], ["N", 0.0462, 0.7356, 0.7103], ["N", 0.2657, 0.8586, 0.5214], ["B", 0.8228, 0.2817, 0.8252], ["B", 0.3129, 0.2517, 0.753], ["B", 0.6682, 0.2095, 0.9173], ["B", 0.7071, 0.3946, 0.9349], ["O", 0.4863, 0.5238, 0.7764], ["B", 0.3466, 0.8498, 0.9502], ["O", 0.6113, 0.1493, 0.4276], ["O", 0.1073, 0.5696, 0.5852], ["O", 0.9382, 0.4135, 0.9036], ["O", 0.2017, 0.519, 0.955], ["B", 0.3216, 0.6338, 0.8542], ["B", 0.8466, 0.72, 0.8502], ["O", 0.1235, 0.123, 0.9808], ["O", 0.0173, 0.508, 0.4668], ["O", 0.7647, 0.4331, 0.6811], ["N", 0.7414, 0.9443, 0.577], ["B", 0.0017, 0.2306, 0.5887], ["B", 0.4316, 0.2745, 0.6916], ["O", 0.1174, 0.4685, 0.526], ["O", 0.6348, 0.2996, 0.9446], ["B", 0.8642, 0.0964, 0.9286], ["N", 0.3574, 0.3432, 0.9736], ["O", 0.2893, 0.9545, 0.8612], ["O", 0.863, 0.1715, 0.8388], ["B", 0.8423, 0.4046, 0.8806], ["N", 0.4838, 0.9529, 0.4665], ["B", 0.9676, 0.9964, 0.7696], ["O", 0.3526, 0.7456, 0.5725], ["N", 0.0509, 0.2494, 0.6249], ["B", 0.1905, 0.5441, 0.763], ["O", 0.9711, 0.7853, 0.6451], ["B", 0.6903, 0.4317, 0.4601], ["O", 0.1098, 0.6879, 0.9809], ["B", 0.7349, 0.6364, 0.4837], ["O", 0.2224, 0.262, 0.9202], ["O", 0.7826, 0.1798, 0.9198], ["B", 0.9822, 0.2513, 0.6601], ["B", 0.1467, 0.6081, 0.6206], ["N", 0.7414, 0.6856, 0.853], ["B", 0.5179, 0.4962, 0.4944], ["O", 0.7296, 0.4059, 0.8958], ["O", 0.5785, 0.6864, 0.8982], ["O", 0.0607, 0.1277, 0.4428], ["O", 0.7265, 0.3524, 0.431], ["B", 0.1882, 0.2513, 0.6278], ["B", 0.4756, 0.2006, 0.889], ["O", 0.9854, 0.8782, 0.7621], ["O", 0.9652, 0.207, 0.5557], ["O", 0.2107, 0.6526, 0.5305], ["O", 0.8616, 0.0354, 0.7833], ["B", 0.073, 0.056, 0.9439], ["B", 0.1925, 0.4712, 0.8316], ["O", 0.434, 0.7413, 0.4745], ["O", 0.3925, 0.3051, 0.7291], ["O", 0.2212, 0.5642, 0.8553], ["B", 0.707, 0.4846, 0.6513], ["O", 0.7302, 0.6006, 0.6438], ["O", 0.5579, 0.5962, 0.835], ["B", 0.9258, 0.8889, 0.6591], ["O", 0.0588, 0.94, 0.5132], ["B", 0.9925, 0.8436, 0.7242], ["B", 0.6558, 0.8876, 0.6025], ["B", 0.5067, 0.4178, 0.6329], ["B", 0.0287, 0.7068, 0.6692], ["N", 0.106, 0.3115, 0.4778], ["O", 0.4454, 0.9429, 0.6709], ["N", 0.2005, 0.2124, 0.7394], ["B", 0.6232, 0.6005, 0.5462], ["O", 0.6248, 0.4251, 0.6296], ["N", 0.3658, 0.6706, 0.816], ["N", 0.24, 0.0418, 0.5421], ["O", 0.8866, 0.8247, 0.9821], ["N", 0.7701, 0.2458, 0.7888], ["B", 0.5287, 0.9738, 0.5061], ["O", 0.2346, 0.1716, 0.5976], ["B", 0.1475, 0.5644, 0.5478], ["N", 0.8485, 0.9713, 0.5145], ["N", 0.8301, 0.9832, 0.9435], ["B", 0.3702, 0.6419, 0.465], ["O", 0.8646, 0.9613, 0.635], ["O", 0.0363, 0.2416, 0.6959], ["B", 0.7397, 0.9702, 0.5359], ["O", 0.4241, 0.4639, 0.6065], ["O", 0.6129, 0.6221, 0.9853], ["O", 0.4224, 0.2068, 0.9257], ["N", 0.1154, 0.8772, 0.8705], ["O", 0.5927, 0.1681, 0.8901], ["B", 0.4705, 0.5998, 0.8076], ["O", 0.4155, 0.2256, 0.8563], ["O", 0.3704, 0.6563, 0.8896], ["O", 0.7454, 0.7469, 0.4692], ["O", 0.7632, 0.4644, 0.9606], ["B", 0.1858, 0.1671, 0.8972], ["O", 0.0851, 0.2428, 0.7995], ["O", 0.4523, 0.9775, 0.5366], ["B", 0.8438, 0.0108, 0.4746], ["B", 0.0087, 0.8195, 0.8775], ["O", 0.9417, 0.819, 0.9112], ["O", 0.9591, 0.9423, 0.5741], ["O", 0.7201, 0.6228, 0.5229], ["B", 0.3272, 0.2727, 0.9385], ["O", 0.8625, 0.2649, 0.6584], ["O", 0.7622, 0.2594, 0.7195], ["O", 0.546, 0.9272, 0.6108], ["O", 0.2597, 0.649, 0.4486], ["O", 0.2386, 0.2523, 0.5319], ["O", 0.1788, 0.0566, 0.9164], ["O", 0.8182, 0.1285, 0.4692], ["O", 0.0433, 0.9436, 0.9565], ["N", 0.4294, 0.3618, 0.6607], ["O", 0.6935, 0.7891, 0.6224], ["B", 0.2169, 0.2625, 0.4933], ["B", 0.4649, 0.6988, 0.9097], ["B", 0.1126, 0.1745, 0.7677], ["O", 0.2569, 0.6534, 0.6276], ["B", 0.9341, 0.8929, 0.9437], ["B", 0.832, 0.1381, 0.8005], ["O", 0.645, 0.9873, 0.5114], ["O", 0.1492, 0.171, 0.8602], ["O", 0.425, 0.7676, 0.6365], ["O", 0.9486, 0.3049, 0.4293], ["B", 0.2351, 0.1608, 0.5588], ["N", 0.4392, 0.7598, 0.9467], ["B", 0.9573, 0.9528, 0.5342], ["O", 0.2346, 0.3707, 0.6211], ["O", 0.514, 0.3413, 0.8093], ["O", 0.9938, 0.5323, 0.9567], ["B", 0.9649, 0.422, 0.9424]]}, "definitions": "The barrier for holes is the channel's valence edge less the insulator's, and that for electrons is the insulator's conduction edge less the channel's. By our own rule, the glass's valence edge passes over one filled level for every 20 anions, which in oxides usually puts it 0.2 to 0.7 eV under the highest, and with nitrogen can put it further. Its conduction edge passes over up to as many empty levels that are spread over fewer than ten atoms.", "notes_on_the_results": {"why_null": "Most of this design's stacks have no gap, so charge can cross their interfaces and pin the line-up. The mean barriers are left null, as are those of each stack with no gap."}, "run_times": ["r²SCAN and HSE06 on the channel's crystal in our DFT code (8 atoms): 44 s on 16 vCPUs (Intel Xeon).", "melt, quench and vibrations of the glass with PET-MAD, 6 runs (137 atoms): 1,628 to 3,449 s each on 4 vCPUs (AMD EPYC, Intel Xeon).", "r²SCAN relaxation of the glass in our DFT code, 6 runs (137 atoms): 357 to 791 s each on 16 vCPUs (AMD EPYC, Intel Xeon).", "levels of the glass in our DFT code, once with HSE06 and twice with dielectric-dependent PBE0, 6 runs (137 atoms): 206 to 301 s each on 16 vCPUs (AMD EPYC).", "melt and quench of the insulator on the channel with PET-MAD, 10 runs (268 atoms): 1,277 to 1,952 s each on 16 vCPUs (AMD EPYC).", "r²SCAN relaxation of the stack in our DFT code, 10 runs (268 atoms): 380 to 915 s each on 16 vCPUs (AMD EPYC, Intel Xeon)."]}